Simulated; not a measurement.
{"formula": "Sb2Se3", "space_group": "Pnma", "property": "sound and Debye temperature", "units": {"longitudinal speed of sound": "km/s", "transverse speed of sound": "km/s", "Debye temperature": "K"}, "notes": ["The starting structure is a measured one from the Crystallography Open Database, with 20 atoms in the primitive cell.", "A method without structure_from relaxed the crystal itself. Its time sums all of its runs on this crystal, with any search of magnetic orders. A method with structure_from starts from that ground state, whose runs its time leaves out, and so does one with relaxed_again_from, which then relaxes the crystal by its own method. Runs on elements and free atoms, which many crystals share, are mostly left out too. Machines differ, so like runs' times can differ severalfold. K-points are counted before symmetry."], "calculated": {"the local density approximation": [{"method": "LDA, from the elastic constants", "program": "our DFT code", "structure_from": "LDA", "calculation": "Christoffel's equation for sound", "notes": ["LDA has no long-range dispersion forces, so any speed that rests on contacts between neutral layers, chains or molecules is unsure."], "values": {"longitudinal speed of sound": 3.03, "transverse speed of sound": 1.63, "Debye temperature": 180}, "vCPU_hours": 5.1, "longest_run": "Our DFT code, LDA relaxation in a fixed cell for the elastic constants (20 atoms, 108 k-points, 6 steps): 3.9 min on 16 vCPUs (Intel Xeon)"}], "GGAs": [{"method": "AM05, from the elastic constants", "program": "VASP 6.6.1", "structure_from": "AM05", "calculation": "Christoffel's equation for sound", "notes": ["AM05 has no long-range dispersion forces, so any speed that rests on contacts between neutral layers, chains or molecules is unsure."], "values": {"longitudinal speed of sound": 2.3, "transverse speed of sound": 1.25, "Debye temperature": 123}}, {"method": "PBEsol, from the elastic constants", "program": "our DFT code", "structure_from": "PBEsol", "calculation": "Christoffel's equation for sound", "notes": ["PBEsol has no long-range dispersion forces, so any speed that rests on contacts between neutral layers, chains or molecules is unsure."], "values": {"longitudinal speed of sound": 2.79, "transverse speed of sound": 1.52, "Debye temperature": 163}, "vCPU_hours": 5.7, "longest_run": "Our DFT code, PBEsol relaxation in a fixed cell for the elastic constants (20 atoms, 108 k-points, 8 steps): 5.2 min on 16 vCPUs (Intel Xeon)"}], "GGAs with dispersion forces": [{"method": "BEEF-vdW, from the elastic constants", "program": "VASP 6.6.1", "structure_from": "BEEF-vdW", "calculation": "Christoffel's equation for sound", "values": {"longitudinal speed of sound": 2.12, "transverse speed of sound": 1.12, "Debye temperature": 104}}, {"method": "optB86b-vdW, from the elastic constants", "program": "VASP 6.6.1", "structure_from": "optB86b-vdW", "calculation": "Christoffel's equation for sound", "values": {"longitudinal speed of sound": 2.83, "transverse speed of sound": 1.53, "Debye temperature": 163}}, {"method": "optB88-vdW, from the elastic constants", "program": "VASP 6.6.1", "structure_from": "optB88-vdW", "calculation": "Christoffel's equation for sound", "values": {"longitudinal speed of sound": 2.68, "transverse speed of sound": 1.4, "Debye temperature": 146}}, {"method": "PBE+D3, from the elastic constants", "program": "our DFT code", "structure_from": "PBE+D3", "calculation": "Christoffel's equation for sound", "values": {"longitudinal speed of sound": 2.97, "transverse speed of sound": 1.64, "Debye temperature": 179}, "vCPU_hours": 4.4, "longest_run": "Our DFT code, PBE+D3 relaxation in a fixed cell for the elastic constants (20 atoms, 108 k-points, 7 steps): 4.6 min on 16 vCPUs (Intel Xeon)"}, {"method": "rev-vdW-DF2, from the elastic constants", "program": "VASP 6.6.1", "structure_from": "rev-vdW-DF2", "calculation": "Christoffel's equation for sound", "values": {"longitudinal speed of sound": 2.8, "transverse speed of sound": 1.51, "Debye temperature": 161}}, {"method": "revPBE+D3, from the elastic constants", "program": "our DFT code", "structure_from": "revPBE+D3", "calculation": "Christoffel's equation for sound", "values": {"longitudinal speed of sound": 3.22, "transverse speed of sound": 1.82, "Debye temperature": 203}, "vCPU_hours": 6.9, "longest_run": "Our DFT code, revPBE+D3 relaxation in a fixed cell for the elastic constants (20 atoms, 108 k-points, 6 steps): 4.9 min on 16 vCPUs (Intel Xeon)"}, {"method": "rVV10, from the elastic constants", "program": "VASP 6.6.1", "structure_from": "rVV10", "calculation": "Christoffel's equation for sound", "values": {"longitudinal speed of sound": 2.74, "transverse speed of sound": 1.38, "Debye temperature": 144}}, {"method": "vdW-DF-cx, from the elastic constants", "program": "VASP 6.6.1", "structure_from": "vdW-DF-cx", "calculation": "Christoffel's equation for sound", "values": {"longitudinal speed of sound": 2.94, "transverse speed of sound": 1.62, "Debye temperature": 176}}, {"method": "vdW-DF3-opt2, from the elastic constants", "program": "VASP 6.6.1", "structure_from": "vdW-DF3-opt2", "calculation": "Christoffel's equation for sound", "values": {"longitudinal speed of sound": 2.86, "transverse speed of sound": 1.55, "Debye temperature": 166}}], "meta-GGAs": [{"method": "LAK, from the elastic constants", "program": "VASP 6.6.1", "structure_from": "LAK", "calculation": "Christoffel's equation for sound", "notes": ["LAK has no long-range dispersion forces, so any speed that rests on contacts between neutral layers, chains or molecules is unsure."], "values": {"longitudinal speed of sound": 2.45, "transverse speed of sound": 1.28, "Debye temperature": 122}}, {"method": "OFR2, from the elastic constants", "program": "VASP 6.6.1", "structure_from": "OFR2", "calculation": "Christoffel's equation for sound", "notes": ["OFR2 has no long-range dispersion forces, so any speed that rests on contacts between neutral layers, chains or molecules is unsure."], "values": {"longitudinal speed of sound": 2.74, "transverse speed of sound": 1.46, "Debye temperature": 155}}, {"method": "r²SCAN+D3, from the elastic constants", "program": "our DFT code", "structure_from": "r²SCAN+D3", "calculation": "Christoffel's equation for sound", "values": {"longitudinal speed of sound": 2.78, "transverse speed of sound": 1.56, "Debye temperature": 165}, "vCPU_hours": 4.3, "longest_run": "Our DFT code, r²SCAN+D3 relaxation in a fixed cell for the elastic constants (20 atoms, 32 k-points, 7 steps): 4.3 min on 16 vCPUs (Intel Xeon)"}, {"method": "r²SCAN+D4, from the elastic constants", "program": "our DFT code", "structure_from": "r²SCAN+D4", "calculation": "Christoffel's equation for sound", "values": {"longitudinal speed of sound": 2.71, "transverse speed of sound": 1.52, "Debye temperature": 159}, "vCPU_hours": 3.0, "longest_run": "Our DFT code, r²SCAN+D4 relaxation in a fixed cell for the elastic constants (20 atoms, 32 k-points, 7 steps): 3.5 min on 16 vCPUs (Intel Xeon)"}, {"method": "r²SCAN+rVV10, from the elastic constants", "program": "our DFT code", "structure_from": "r²SCAN+rVV10", "calculation": "Christoffel's equation for sound", "values": {"longitudinal speed of sound": 2.81, "transverse speed of sound": 1.57, "Debye temperature": 166}, "vCPU_hours": 7.0, "longest_run": "Our DFT code, r²SCAN+rVV10 relaxation in a fixed cell for the elastic constants (20 atoms, 32 k-points, 7 steps): 5.5 min on 16 vCPUs (Intel Xeon)"}, {"method": "r²SCAN, from the elastic constants", "program": "our DFT code", "structure_from": "r²SCAN", "calculation": "Christoffel's equation for sound", "notes": ["r²SCAN has no long-range dispersion forces, so any speed that rests on contacts between neutral layers, chains or molecules is unsure."], "values": {"longitudinal speed of sound": 2.43, "transverse speed of sound": 1.37, "Debye temperature": 137}, "vCPU_hours": 5.0, "longest_run": "Our DFT code, r²SCAN relaxation in a fixed cell for the elastic constants (20 atoms, 32 k-points, 7 steps): 3.7 min on 16 vCPUs (Intel Xeon)"}, {"method": "r²SCAN, from the elastic constants", "program": "VASP 6.6.1", "structure_from": "r²SCAN", "calculation": "Christoffel's equation for sound", "notes": ["r²SCAN has no long-range dispersion forces, so any speed that rests on contacts between neutral layers, chains or molecules is unsure."], "values": {"longitudinal speed of sound": 2.45, "transverse speed of sound": 1.39, "Debye temperature": 139}}], "hybrid functionals": [{"method": "HSE06+D3, from the polycrystal's moduli", "program": "our DFT code", "structure_from": "HSE06+D3", "calculation": "small strains in HSE06", "notes": ["Our DFT code strained the relaxed crystal in HSE06+D3. Its stresses are corrected for a coarse k-mesh by runs of r²SCAN+rVV10."], "values": {"Debye temperature": 202}, "vCPU_hours": 18, "longest_run": "Our DFT code, HSE06+D3 relaxation in a fixed cell for the elastic constants (20 atoms, 6 k-points, 7 steps): 16 min on 16 vCPUs (AMD EPYC)"}, {"method": "HSEsol, from the polycrystal's moduli", "program": "our DFT code", "structure_from": "HSEsol", "calculation": "small strains in a hybrid", "notes": ["Our DFT code strained the relaxed crystal in HSEsol. Its stresses are corrected for a coarse k-mesh by runs of r²SCAN."], "values": {"Debye temperature": 173}, "vCPU_hours": 27, "longest_run": "Our DFT code, HSEsol relaxation in a fixed cell for the elastic constants (20 atoms, 6 k-points, 7 steps): 24 min on 16 vCPUs (Intel Xeon)"}, {"method": "PBE0, from the polycrystal's moduli", "program": "our DFT code", "structure_from": "PBE0", "calculation": "small strains in a hybrid", "notes": ["Our DFT code strained the relaxed crystal in PBE0. Its stresses are corrected for a coarse k-mesh by runs of r²SCAN."], "values": {"Debye temperature": 141}, "vCPU_hours": 19, "longest_run": "Our DFT code, PBE0 relaxation in a fixed cell for the elastic constants (20 atoms, 6 k-points, 8 steps): 16 min on 16 vCPUs (AMD EPYC)"}, {"method": "r²SCAN0, from the polycrystal's moduli", "program": "our DFT code", "structure_from": "r²SCAN0", "calculation": "small strains in a hybrid", "notes": ["Our DFT code strained the relaxed crystal in r²SCAN0. Its stresses are corrected for a coarse k-mesh by runs of r²SCAN."], "values": {"Debye temperature": 151}, "vCPU_hours": 19, "longest_run": "Our DFT code, r²SCAN0 relaxation in a fixed cell for the elastic constants (20 atoms, 6 k-points, 7 steps): 11 min on 16 vCPUs (AMD EPYC)"}, {"method": "r²SCANh, from the polycrystal's moduli", "program": "our DFT code", "structure_from": "r²SCANh", "calculation": "small strains in a hybrid", "notes": ["Our DFT code strained the relaxed crystal in r²SCANh. Its stresses are corrected for a coarse k-mesh by runs of r²SCAN."], "values": {"Debye temperature": 149}, "vCPU_hours": 18, "longest_run": "Our DFT code, r²SCANh relaxation in a fixed cell for the elastic constants (20 atoms, 6 k-points, 6 steps): 11 min on 16 vCPUs (AMD EPYC)"}]}, "without_a_value": [{"methods": ["Christoffel's equation for sound, on PBE in our DFT code", "Christoffel's equation for sound, on vdW-DF2 in VASP", "small strains in a hybrid, on B3LYP in our DFT code"], "why": "It ran, and gave no value of this that we count. Its report says: The crystal is mechanically unstable, and has no moduli: the strain ε₆ lowers its energy. That strain's stiffness is so near zero that a small error could reverse this."}, {"methods": ["Christoffel's equation for sound, on RPBE in our DFT code", "Christoffel's equation for sound, on revPBE in our DFT code", "Christoffel's equation for sound, on BLYP in our DFT code"], "why": "It ran, and gave no value of this that we count. Its report says: No moduli are given, since the strain ε₆ costs too little to tell whether the crystal is mechanically stable."}, {"methods": ["Christoffel's equation for sound, on SCAN in VASP"], "why": "It ran, and gave no value of this that we count. Its report says: Sound, from the elastic constants by VASP's SCAN: not settled. Two cells with opposite strains lie on average 0.15 meV per atom lower than they would if their stress were linear in the strain, so the stresses give no reliable elastic constants. That happens where the atoms are about to shift off their places, and any strain of that kind tips them."}, {"methods": ["Christoffel's equation for sound, on MS2 in VASP"], "why": "It ran, and gave no value of this that we count. Its report says: Sound, from the elastic constants by VASP's MS2: not settled. Two cells with opposite strains lie on average 0.12 meV per atom lower than they would if their stress were linear in the strain, so the stresses give no reliable elastic constants. That happens where the atoms are about to shift off their places, and any strain of that kind tips them."}]}